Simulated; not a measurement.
{"material": "amorphous Al₆₆Mg₂₂Zr₁₂ oxide", "nominal_atomic_percent": {"Al": 26.94, "Mg": 8.98, "O": 59.18, "Zr": 4.9}, "how_its_cells_were_made": "The learned potential PET-MAD-S 1.6 cooled 6 melts of about 100 atoms (starting temperature 3100 to 3600 K) at 68 to 78 K/ps, with its pressure corrected to DFT's, to 45% of their starting temperature, and then to 300 K in a few ps. VASP, in r²SCAN+rVV10 without spin, then relaxed each glass's atoms and volume at 0 K. Springs kept the hot anions from pairing. So fast a quench leaves more disorder than a real glass has, and the composition may really crystallise or unmix.", "cell": "Number 1 of 6. One cell's values scatter about the glass's.", "atoms_in_the_cell": {"Al": 26, "Mg": 9, "O": 58, "Zr": 5}, "structure": {"method": "A learned potential's quench, last relaxed in r²SCAN+rVV10 by our DFT code.", "cubic_cell_side_angstrom": 10.325, "positions_angstrom": {"Al": [[4.19, 1.02, 5.39], [5.01, 7.46, 3.39], [6.36, 7.98, 6.35], [2.71, 1.39, 1.57], [1.59, 6.34, 6.38], [2.71, 5.67, 3.54], [9.18, 3.12, 5.51], [10.27, 6.55, 2.71], [9.91, 4.81, 8.32], [6.6, 5.0, 4.51], [3.59, 8.41, 5.5], [5.34, 9.93, 8.27], [9.02, 6.42, 5.65], [4.76, 2.29, 8.08], [8.11, 0.08, 6.38], [0.83, 9.43, 2.05], [4.67, 3.01, 3.43], [7.2, 7.55, 9.35], [1.05, 2.61, 7.28], [2.65, 3.34, 9.39], [7.19, 1.74, 4.34], [4.53, 8.73, 0.34], [10.22, 10.03, 7.92], [3.94, 6.89, 8.4], [8.93, 8.81, 4.22], [7.41, 6.95, 2.02]], "Mg": [[3.8, 4.51, 6.38], [8.22, 9.71, 0.94], [6.3, 9.78, 3.26], [2.1, 0.13, 9.4], [0.02, 7.64, 10.01], [6.51, 5.16, 7.51], [0.99, 4.76, 0.77], [1.92, 3.25, 4.29], [1.17, 9.69, 5.35]], "O": [[8.72, 0.61, 8.1], [6.67, 9.61, 7.01], [5.36, 8.43, 4.81], [3.91, 4.56, 2.93], [8.27, 4.82, 5.29], [2.17, 1.91, 10.32], [7.9, 2.51, 10.27], [8.07, 4.58, 8.74], [6.28, 6.24, 3.21], [8.76, 5.83, 2.11], [4.33, 1.97, 2.0], [8.81, 2.47, 3.81], [3.69, 2.68, 4.91], [2.78, 4.7, 0.2], [1.02, 3.77, 8.69], [2.21, 5.11, 5.16], [1.17, 0.91, 7.66], [4.51, 0.82, 7.11], [5.07, 5.54, 8.74], [9.7, 9.52, 6.26], [5.98, 8.77, 9.58], [1.23, 5.36, 2.66], [3.96, 10.02, 9.57], [0.5, 7.78, 1.6], [1.94, 7.97, 5.97], [2.76, 5.92, 7.58], [6.07, 3.25, 7.41], [8.57, 8.31, 10.02], [5.55, 1.02, 4.26], [6.34, 3.37, 3.91], [0.81, 9.03, 8.99], [6.08, 1.2, 9.0], [6.82, 6.39, 0.41], [1.54, 2.12, 2.73], [4.52, 8.12, 7.19], [6.97, 0.69, 1.8], [3.36, 7.24, 3.85], [6.26, 3.98, 1.13], [5.22, 8.51, 1.99], [7.14, 6.99, 7.69], [7.98, 8.5, 2.62], [3.1, 3.02, 7.62], [0.62, 2.73, 5.53], [9.49, 3.29, 7.3], [7.84, 7.68, 5.33], [9.86, 3.54, 1.2], [3.08, 10.06, 5.03], [5.5, 5.49, 5.78], [10.22, 5.99, 6.92], [0.15, 9.7, 3.66], [7.86, 10.27, 4.53], [9.98, 7.13, 4.33], [4.51, 3.08, 9.72], [3.82, 7.19, 10.18], [2.4, 9.99, 1.54], [10.02, 5.69, 9.89], [9.97, 0.22, 1.21], [7.86, 1.9, 6.03]], "Zr": [[7.77, 2.43, 8.22], [8.21, 4.54, 0.47], [5.99, 1.97, 0.61], [9.95, 1.91, 2.26], [4.71, 5.12, 0.3]]}}, "density": {"method": "The volume that VASP's r²SCAN+rVV10 gave after the learned potential's quench.", "known_error": "It was 4% from the measured density (root mean square) in 45 oxide glasses and dense films.", "g_per_cm3": 3.48}, "thermal_conductivity": {"method": "Calculated by the harmonic theory of Allen and Feldman, in r²SCAN+rVV10 without spin, by our plane-wave PAW DFT code. That relaxed the cell's atoms again at its volume, to 0.003 eV/Å, and found its force constants by perturbation theory, at 500 eV and Γ. They were interpolated to 4×4×4 wavevectors, with the long-ranged forces of the Born charges. A mode's diffusivity sums its couplings to the others by the heat flux, and we gave that sum's delta function a Gaussian's standard deviation of 1.5 meV, which is four spacings of the lower half of the modes. The modes have Bose–Einstein statistics, and the structure is frozen at every temperature. Anharmonicity, the long free paths of sound waves, any electrons' heat and a film's interfaces are left out.", "known_error": "It usually reads low, and it failed its check on films. For about 55 bulk oxide glasses at room temperature, it gave a median 0.8 of the measured value, and 0.65 to 1.1 for eight in ten. About a quarter of those were measured as diffusivities, which we multiplied by our own heat capacities. For 19 oxide and nitride films the median was 0.8 too, but that range was 0.5 to 1.6, and it predicted the changes between one laboratory's films no better than assuming none. In–Zn and In–Ga–Zn oxides read 0.45 to 0.75, and no oxide of Hf or Zr could be checked. Other temperatures are nearly unchecked, and the cold values can be much lower still, as Si₃N₄'s was at 100 K.", "at_300_k_w_per_m_k": 1.29, "along_x_y_and_z_at_300_k_w_per_m_k": [1.33, 1.27, 1.28], "by_temperature_w_per_m_k": {"100 K": 0.504, "150 K": 0.795, "200 K": 1.02, "250 K": 1.18, "300 K": 1.29, "400 K": 1.44, "500 K": 1.53, "600 K": 1.58}}, "dielectric_response": {"method": "Perturbation theory in r²SCAN+rVV10 by our DFT code, on a shifted 2×2×2 mesh, with the ions' part from the harmonic modes at Γ. One soft mode can dominate that part in a cell.", "known_error": "These weren't themselves checked against measurements. In 356 oxide cells both constants were a median 2% above those of a method in VASP, whose static constant erred by about 25% against measured oxides. That one was 1.6 to 1.8 times too high for five of nine films with much La or Zr, and only 0.4 to 0.6 of the four highest measured constants, those of Nb₂O₅, SrTa₂O₆, LaLuO₃ and a bismuth borate.", "electronic_dielectric_constant": 3.06, "static_dielectric_constant": 10.4, "mean_born_charges_e": {"Al": 2.75, "Mg": 2.06, "O": -1.93, "Zr": 4.4}}, "run_times": ["r²SCAN+rVV10 relaxation, perturbation theory with a field and Allen–Feldman sums in our DFT code (98 atoms): 387 s on 16 vCPUs (AMD EPYC)."]}